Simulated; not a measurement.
{"formula": "CaCu", "space_group": "P2_1/m", "property": "surface energy and work function", "of": {"face": "(1 0 1)", "termination": "Cu, with 4 Ca at 0.30 Å beneath it as cut"}, "method": {"name": "r²SCAN on a slab", "program": "dft", "known_error": "In our r²SCAN tests, work functions were 0.2 eV too low on average and up to 0.7 (37 faces of 16 crystals), and five elements' mean surface energies within 21% of measurement; compounds' are untested."}, "notes": ["The surface stress is rough: in our test on one face of a metal, it went from 0.8 to 1.9 N/m with the mesh and the thickness.", "The cut breaks 18.3 Ca–Ca (3.74 to 3.77 Å) and 16.0 Ca–Cu (2.99 to 3.24 Å) bonds per nm², for the two new faces together.", "The slab is bare and stoichiometric. A learned potential (PET-OMat) chose its cut and starting positions, from which r²SCAN relaxed it. A reconstruction may have been missed, and no other thickness was tried."], "values": {"surface_energy_J_per_m2": 0.59, "work_function_eV": 2.78, "tensile_surface_stress_averaged_over_directions_N_per_m": 0.6, "outer_atoms_move_out_from_slab_middle_A": {"Cu": -0.21}}, "structure": {"cell": {"a": 5.758, "b": 4.228, "c": 19.425, "beta": 94.47}, "sites": [["Ca", "2e", 0.0505, 0.25, 0.1716], ["Ca", "2e", 0.4347, 0.25, 0.7718], ["Ca", "2e", 0.6418, 0.25, 0.5719], ["Ca", "2e", 0.7399, 0.25, 0.972], ["Ca", "2e", 0.8498, 0.25, 0.3714], ["Cu", "2e", 0.1027, 0.25, 0.5115], ["Cu", "2e", 0.2481, 0.25, 0.9114], ["Cu", "2e", 0.3104, 0.25, 0.3113], ["Cu", "2e", 0.5574, 0.25, 0.1113], ["Cu", "2e", 0.8956, 0.25, 0.7115]], "relaxed_in": "r²SCAN", "starting_structure": "a calculated one from the Materials Project", "slab": {"atoms": 40, "thickness_A": 10.8, "surface_cell": {"a": 4.23, "b": 20.69, "gamma": 90.0}}}, "ground_state": {"method": "r²SCAN", "program": "dft", "energy_above_hull_meV_per_atom": 0, "magnetic_order": "none"}, "run_times": {"this_property": ["The learned potential PET-OMat, first guess at the structure, which DFT may not use (20 atoms): 12 s on 4 vCPUs (AMD EPYC).", "The learned potential PET-OMat, screening and relaxations of candidate slabs, 3 runs (at most 112 atoms): from 63 s (1 face) to 3.1 min (16 faces) on 16 vCPUs (AMD EPYC), summing to 5.5 min.", "r²SCAN relaxation in a fixed cell, 3 runs (cell with vacuum, 4 steps): from 28 s (20 atoms, 63 k-points) to 98 s (40 atoms, 18 k-points) on 16 vCPUs (AMD EPYC), summing to 3.0 min.", "r²SCAN single point, 6 runs: from 38 s (20 atoms, 130 k-points, cell with vacuum) to 94 s (40 atoms, 39 k-points, cell with vacuum) on 16 vCPUs (AMD EPYC), summing to 5.6 min.", "Together these used 3.8 vCPU-hours.", "These runs were for 3 cuts of its faces together."]}}